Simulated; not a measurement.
{"formula": "BiTeI", "space_group": "P3m1", "property": "relaxed structure and ground state", "method": {"name": "r²SCAN", "program": "ABINIT 10.8.3", "in_general": "The crystal is relaxed with density functional theory in ABINIT, a plane-wave PAW code, using r²SCAN, a meta-GGA functional, with spin. DFT starts from a learned potential's guess (PET-MAD or PET-OMat) where that lies near the starting structure, and from the starting structure too where the guess goes far. A few collinear magnetic orders are tried wherever a moment survives, and the relaxation keeps the starting symmetry unless such an order lowers it. All this is at 0 K, for perfectly ordered crystals, without zero-point energy, spin–orbit coupling, a Hubbard U or long-range dispersion forces. ABINIT's PAW files are the JTH set, which was made with PBE.", "caveats": ["Spin–orbit coupling, which is left out, may narrow or close this gap. In our tests on 266 insulators with bismuth, pooled over methods from PBE and r²SCAN to hybrids and G₀W₀, it took 0.45 eV off the gap in the median, and up to 1.7.", "It is sometimes given in P3, a subgroup of this structure's P3m1."]}, "structure": {"cell": {"a": 4.397, "c": 7.259}, "sites": [["Bi", "1a", 0, 0, 0], ["Te", "1b", "1/3", "2/3", 0.2332], ["I", "1c", "2/3", "1/3", 0.7119]], "relaxed_in": "r²SCAN", "starting_structure": "a calculated one from the Materials Project", "before_relaxation": {"space_group": "P3m1", "cell": {"a": 4.396, "c": 7.223}, "sites": [["Bi", "1a", 0, 0, 0], ["Te", "1b", "1/3", "2/3", 0.2345], ["I", "1c", "2/3", "1/3", 0.7102]]}}, "values": {"volume_Å3_per_atom": 40.51, "density_g_per_cm3": 6.33, "formation_energy_eV_per_atom": -0.427, "band_gap_eV": 1.56, "least_direct_gap_eV": 1.65, "magnetic_order": "none"}, "notes_on_the_results": {"notes": ["Relaxed BiTeI: space group P3m1, 3 atoms in the primitive cell, 40.51 Å³ per atom, 6.33 g/cm³", "Neighbours: Bi has 3 Te at 3.05 Å and 3 I at 3.29 Å [BiTe₃I₃ octahedron, angles 84 to 92°]. Te has 3 Bi at 3.05 Å. I has 3 Bi at 3.29 Å.", "The strongest bonds, judged by their lengths, form layers, and the shortest contact between those is Te–I at 4.30 Å.", "Formation energy: −0.427 eV per atom, from rhombohedral Bi (space group R-3m), trigonal Te (space group P3_121) and solid I₂ (space group Cmce).", "Magnetism: no moments survive from a start with parallel spins.", "Band gap (r²SCAN): 1.56 eV, indirect, from a point near k = (0.05, 0.05, 0.5) to A. At their nearest, the two edges' k-points lie 0.15 Å⁻¹ apart. The least direct gap is 1.65 eV, at A. Spin–orbit coupling, which is left out, may narrow or close this gap. In our tests on 266 insulators with bismuth, pooled over methods from PBE and r²SCAN to hybrids and G₀W₀, it took 0.45 eV off the gap in the median, and up to 1.7. Here k is in the reciprocal axes of the conventional cell."]}, "run_times": {"this_calculation": ["ABINIT, r²SCAN single point (3 atoms, 75 k-points, spin-polarised, light settings): 70 s on 16 vCPUs (AMD EPYC).", "The learned potential PET-OMat, finite-difference Hessian to precondition DFT's relaxation, 2 runs (3 atoms): 8 to 13 s each on 4 vCPUs.", "ABINIT, r²SCAN relaxation, 2 runs (3 atoms, 3 steps): 2.4 min (75 k-points) and 2.9 min (196 k-points) on 16 vCPUs (AMD EPYC).", "ABINIT, r²SCAN single point with band energies (3 atoms, 108 k-points, bands at 98 k-points): 92 s on 16 vCPUs (AMD EPYC).", "Together these used 2.2 vCPU-hours."]}}